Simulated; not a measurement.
{"material": "amorphous SiO₂/largely crystalline HfO₂ with an oxide layer of 75% Ga and 25% Ti", "family": "dipole layers between amorphous silica and largely crystalline hafnia", "design": {"dopant": "Ga", "codopant": "Ti", "share": 25}, "added_cations_1e14_per_cm2": {"Ga": 5.44, "Ti": 1.81}, "method": "Learned potentials made this structure. NEP89 quenched the two films, and PET-MAD relaxed them, and then, with every mass set to 25 u, melted the middle of the stack at 5000 K, held it at 3200 K for 4.5 ps, cooled it to 1400 K in 9 ps and then to 100 K, and relaxed it. r²SCAN at 500 eV (PAW, Γ point, dipole correction) then relaxed it for up to 12 steps, towards 0.12 eV/Å. Atoms tagged 0 stayed where the potentials put them, and those tagged 2 moved as one body. The undoped stacks' and crystalline oxides' values were calculated beforehand in the DFT code, with the same PAW files. A threshold shift is the vacuum step of a blank, which is the same stack with a layer of HfO₂, less this stack's.", "check_against_measurements": "This method missed its check: for six elements, differences between mean shifts were 0.32 V off, where 0.25 was allowed and predicting no change gives 0.44. That supports a large change's direction, and not its size. The other quantities are unchecked. No measured shift was compared for Ga. Measured with Ti alone, in other stacks: about +0.25 V for 1 nm of its oxide (Maeng et al., Applied Physics Letters 96, 082905, 2010).", "limits": "There is no silicon channel, gate metal or fixed charge, and the layer was put at the interface by hand. The potentials have no explicit long-range electrostatics. PET-MAD's energies favour large dipoles more than r²SCAN's do, so it probably exaggerates differences between layers. The slab's free faces can set its gap. The melt's height is fixed by an assumed volume for each oxide, which the added thickness mostly repeats.", "note": "This is one small glass. Its step scatters from glass to glass by 0.6 to 1.2 V, depending on the layer, so only the mean of many is a prediction. A state's shares are as the DFT code divides it among the atoms, and another division would give other shares.", "zero_of_the_shifts": "The blank only adds HfO₂ to HfO₂, which should shift nothing, yet its vacuum step lies 0.26 ± 0.05 V from that of the stack with no layer, for an unknown cause. So the zero of these shifts is unsure by about that much, and those from the blank were mostly more negative than the measured ones.", "threshold_shift_of_all_cells_V": {"mean": 0.077, "standard_error": 0.066, "cells": 128, "mean_from_the_stack_with_no_layer": 0.342}, "r2SCAN": {"vacuum_step_hafnia_less_silica_eV": -0.539, "slab_gap_eV": 3.795, "highest_filled_state_shares": {"O": 0.96, "Si": 0.0, "Hf": 0.03, "Ti": 0.0, "Ga": 0.01}, "lowest_empty_state_shares": {"O": 0.21, "Si": 0.01, "Hf": 0.09, "Ti": 0.67, "Ga": 0.02}, "threshold_shift_V": -0.856, "largest_force_left_eV_per_angstrom": 0.081, "dopants": {"Ga": {"effective_coordination_number": 4.6, "oxygen_bond_angstrom": 1.909, "share_of_its_oxygens_on_Si": 0.04, "share_of_its_oxygens_on_Hf": 0.83}, "Ti": {"effective_coordination_number": 4.1, "oxygen_bond_angstrom": 1.868, "share_of_its_oxygens_on_Si": 0.1, "share_of_its_oxygens_on_Hf": 0.6}}, "Si_O_Si_bridges": 45, "oxygens_on_one_Si": 5, "O_O_bonds": 0}, "structure_from_the_learned_potentials": {"cell_angstrom": [10.5, 10.5, 29.0], "elements": "O O Si O Si O O O O O Si Si O O O O O O O Si O O Si O O O O O Si O O O O Si O Si O Si O O Si O O O Si O O O Si O Si Si Si Si Si O O O O O O O O O Si Si Si Si O Si O Si O O O Hf O O O O O O O Hf Hf O O O O O Hf Hf O O O O O O Hf Hf O O Hf O Hf O O Hf Hf O Hf Hf O O Hf O Hf O O Hf O O O O O O Hf O Hf O O Hf O O O Hf O Hf Hf O O Hf Hf O Ti Ga Ga O O O O Ga Ga O Ga O O Ga O O O O Ti O O", "tags": "111011001000011111000100110010101011101010011011010000000011000001111111212212121112222111212211112111111221122112221222212122221122111211222112111111111111111111111", "positions_angstrom": [[2.56, 4.77, 14.524], [1.747, 7.782, 18.351], [2.596, 1.137, 9.558], [2.556, 7.418, 8.894], [1.045, 10.429, 11.445], [4.271, 1.575, 12.123], [2.048, 0.667, 8.067], [3.734, 3.728, 6.133], [1.289, 9.438, 10.201], [0.396, 8.59, 7.849], [4.088, 7.032, 8.544], [5.14, 9.681, 7.014], [4.251, 5.845, 7.456], [3.603, 10.475, 10.2], [2.33, 10.27, 12.501], [3.71, 7.146, 16.689], [0.301, 7.165, 10.084], [1.045, 5.977, 12.582], [7.866, 5.01, 7.744], [4.957, 4.532, 6.818], [5.914, 10.472, 8.216], [8.004, 0.127, 9.768], [1.022, 4.642, 8.707], [4.654, 8.32, 7.754], [6.098, 1.932, 10.397], [6.284, 8.699, 10.197], [7.579, 8.41, 8.045], [7.849, 2.363, 8.484], [9.128, 8.96, 12.813], [9.134, 9.117, 5.972], [9.274, 9.195, 14.388], [1.551, 3.405, 7.795], [7.195, 4.442, 10.061], [1.189, 8.236, 9.197], [7.534, 9.095, 12.439], [10.441, 6.388, 11.474], [5.992, 6.825, 12.015], [7.139, 3.821, 8.564], [3.581, 6.138, 12.395], [9.204, 5.132, 5.601], [2.384, 6.017, 13.486], [6.347, 9.361, 5.939], [3.873, 10.435, 6.341], [1.316, 4.72, 10.185], [6.192, 8.47, 11.79], [7.524, 7.031, 5.858], [7.472, 4.507, 12.734], [1.333, 1.326, 10.618], [2.306, 0.413, 6.483], [3.552, 2.46, 9.704], [7.704, 5.474, 6.196], [7.001, 9.549, 9.039], [0.225, 5.644, 5.989], [2.143, 3.384, 6.253], [7.676, 8.526, 6.419], [5.615, 3.677, 8.034], [6.231, 4.824, 5.789], [2.024, 1.841, 5.75], [4.676, 6.428, 9.904], [8.531, 2.556, 11.096], [0.423, 7.21, 5.533], [0.58, 5.734, 7.583], [1.295, 9.807, 5.818], [1.266, 4.502, 5.424], [0.193, 8.676, 6.258], [4.781, 5.814, 11.398], [8.183, 4.182, 11.346], [7.66, 1.703, 9.999], [9.458, 5.138, 11.161], [4.699, 2.606, 10.889], [4.847, 4.172, 11.322], [3.84, 0.015, 11.824], [9.166, 6.858, 21.741], [4.109, 8.265, 19.403], [7.416, 9.61, 23.515], [5.668, 8.322, 23.135], [3.898, 5.602, 19.862], [2.17, 4.338, 21.551], [3.939, 3.041, 19.762], [3.92, 1.928, 23.574], [0.467, 0.948, 16.036], [5.394, 0.805, 17.919], [0.656, 3.673, 16.298], [9.172, 3.079, 23.139], [0.417, 0.494, 22.04], [5.674, 4.33, 21.554], [0.422, 1.928, 23.568], [4.669, 3.744, 17.343], [0.485, 10.222, 19.907], [7.417, 0.378, 19.697], [9.166, 8.322, 23.133], [5.211, 8.137, 15.868], [3.913, 9.612, 23.509], [7.417, 7.17, 23.562], [3.918, 0.23, 19.958], [3.457, 1.879, 15.626], [7.406, 8.336, 19.778], [2.23, 2.494, 17.933], [7.418, 5.739, 22.035], [9.475, 9.862, 16.215], [6.497, 7.311, 14.69], [9.454, 0.652, 18.049], [5.518, 4.318, 19.314], [1.088, 9.018, 15.999], [2.279, 9.371, 19.418], [3.915, 7.172, 23.561], [3.918, 4.367, 23.507], [1.968, 4.048, 19.457], [2.299, 0.14, 15.869], [0.413, 9.613, 23.506], [3.916, 5.741, 22.035], [2.756, 3.814, 16.25], [7.421, 5.599, 19.921], [7.422, 1.926, 23.576], [3.918, 0.494, 22.047], [0.419, 4.369, 23.502], [7.581, 1.577, 17.79], [5.672, 9.58, 21.556], [2.168, 6.86, 21.737], [5.672, 3.076, 23.142], [2.17, 1.608, 21.753], [9.131, 5.646, 17.963], [5.667, 6.854, 21.745], [0.407, 5.335, 19.974], [2.165, 9.584, 21.551], [9.17, 4.333, 21.552], [2.171, 3.08, 23.137], [5.671, 1.605, 21.76], [7.618, 6.959, 18.318], [7.992, 4.948, 15.53], [9.168, 1.609, 21.755], [7.419, 0.491, 22.048], [0.226, 2.913, 19.318], [4.449, 9.978, 15.437], [5.444, 4.785, 14.825], [2.167, 8.324, 23.13], [10.117, 10.117, 12.118], [5.692, 9.506, 19.349], [0.417, 5.743, 22.029], [7.422, 4.366, 23.51], [9.162, 9.584, 21.554], [9.082, 9.672, 19.436], [9.121, 4.229, 19.386], [0.418, 7.173, 23.557], [1.66, 7.288, 16.172], [3.34, 6.741, 18.495], [9.696, 4.866, 16.301], [4.891, 9.362, 12.297], [7.126, 3.107, 19.182], [6.53, 2.38, 16.083], [8.944, 3.094, 17.462], [3.767, 1.585, 18.628], [6.984, 5.659, 14.038], [6.168, 8.427, 17.568], [0.207, 2.218, 17.491], [9.535, 7.492, 12.304], [9.102, 8.499, 17.76], [5.184, 1.118, 16.005], [6.194, 5.638, 17.691], [2.353, 5.176, 17.777], [2.433, 7.337, 14.447], [7.643, 0.103, 16.344], [6.228, 4.262, 16.259], [0.233, 6.363, 15.86], [2.711, 10.475, 17.749]]}, "structure_after_r2SCAN": {"cell_angstrom": [10.5, 10.5, 29.0], "elements": "O O Si O Si O O O O O Si Si O O O O O O O Si O O Si O O O O O Si O O O O Si O Si O Si O O Si O O O Si O O O Si O Si Si Si Si Si O O O O O O O O O Si Si Si Si O Si O Si O O O Hf O O O O O O O Hf Hf O O O O O Hf Hf O O O O O O Hf Hf O O Hf O Hf O O Hf Hf O Hf Hf O O Hf O Hf O O Hf O O O O O O Hf O Hf O O Hf O O O Hf O Hf Hf O O Hf Hf O Ti Ga Ga O O O O Ga Ga O Ga O O Ga O O O O Ti O O", "tags": "111011001000011111000100110010101011101010011011010000000011000001111111212212121112222111212211112111111221122112221222212122221122111211222112111111111111111111111", "positions_angstrom": [[2.488, 4.788, 14.332], [1.645, 7.752, 18.108], [2.58, 1.136, 9.558], [2.556, 7.418, 8.894], [1.003, 10.428, 11.44], [4.276, 1.548, 12.128], [2.048, 0.667, 8.067], [3.734, 3.728, 6.133], [1.297, 9.374, 10.266], [0.396, 8.59, 7.849], [4.088, 7.032, 8.544], [5.14, 9.681, 7.014], [4.251, 5.845, 7.456], [3.562, 10.467, 10.212], [2.278, 10.314, 12.528], [3.648, 7.138, 16.504], [0.263, 7.133, 9.982], [0.959, 6.099, 12.508], [7.866, 5.01, 7.744], [4.957, 4.532, 6.818], [5.914, 10.472, 8.216], [8.01, 0.114, 9.762], [1.022, 4.642, 8.707], [4.654, 8.32, 7.754], [6.098, 1.909, 10.4], [6.236, 8.698, 10.166], [7.579, 8.41, 8.045], [7.849, 2.363, 8.484], [9.04, 8.942, 12.692], [9.134, 9.117, 5.972], [9.22, 9.044, 14.262], [1.551, 3.405, 7.795], [7.181, 4.424, 10.056], [1.189, 8.236, 9.197], [7.451, 9.154, 12.373], [10.366, 6.403, 11.373], [5.966, 6.802, 11.98], [7.139, 3.821, 8.564], [3.5, 6.16, 12.238], [9.204, 5.132, 5.601], [2.331, 6.069, 13.358], [6.347, 9.361, 5.939], [3.873, 10.435, 6.341], [1.382, 4.693, 10.172], [6.133, 8.459, 11.757], [7.524, 7.031, 5.858], [7.523, 4.516, 12.684], [1.289, 1.3, 10.583], [2.306, 0.413, 6.483], [3.549, 2.442, 9.714], [7.704, 5.474, 6.196], [7.001, 9.549, 9.039], [0.225, 5.644, 5.989], [2.143, 3.384, 6.253], [7.676, 8.526, 6.419], [5.615, 3.677, 8.034], [6.231, 4.824, 5.789], [2.024, 1.841, 5.75], [4.711, 6.394, 9.863], [8.545, 2.533, 11.073], [0.423, 7.21, 5.533], [0.58, 5.734, 7.583], [1.295, 9.807, 5.818], [1.266, 4.502, 5.424], [0.193, 8.676, 6.258], [4.758, 5.786, 11.353], [8.206, 4.156, 11.304], [7.659, 1.688, 9.991], [9.48, 5.09, 11.043], [4.699, 2.582, 10.895], [4.849, 4.146, 11.327], [3.797, 0.004, 11.832], [9.062, 6.796, 21.49], [3.995, 8.237, 19.177], [7.313, 9.548, 23.264], [5.566, 8.259, 22.884], [3.796, 5.557, 19.626], [2.067, 4.276, 21.301], [3.852, 2.999, 19.506], [3.817, 1.866, 23.323], [0.367, 0.923, 15.797], [5.286, 0.788, 17.656], [0.554, 3.643, 16.049], [9.069, 3.017, 22.889], [0.314, 0.432, 21.79], [5.571, 4.267, 21.304], [0.318, 1.866, 23.318], [4.554, 3.746, 17.075], [0.378, 10.186, 19.654], [7.293, 0.328, 19.44], [9.064, 8.26, 22.883], [5.105, 8.146, 15.65], [3.81, 9.55, 23.258], [7.314, 7.108, 23.311], [3.81, 0.196, 19.705], [3.336, 1.864, 15.381], [7.307, 8.286, 19.544], [2.131, 2.471, 17.702], [7.314, 5.677, 21.784], [9.39, 9.839, 16.028], [6.485, 7.384, 14.538], [9.34, 0.629, 17.828], [5.414, 4.274, 19.067], [0.998, 8.994, 15.795], [2.171, 9.358, 19.161], [3.812, 7.11, 23.31], [3.815, 4.305, 23.256], [1.869, 4.012, 19.213], [2.19, 0.101, 15.593], [0.31, 9.551, 23.255], [3.813, 5.679, 21.784], [2.649, 3.781, 16.03], [7.329, 5.556, 19.672], [7.319, 1.864, 23.325], [3.815, 0.432, 21.796], [0.316, 4.306, 23.252], [7.463, 1.55, 17.537], [5.568, 9.518, 21.306], [2.065, 6.798, 21.486], [5.569, 3.014, 22.891], [2.068, 1.546, 21.502], [9.054, 5.634, 17.736], [5.564, 6.792, 21.494], [0.31, 5.291, 19.724], [2.062, 9.522, 21.3], [9.067, 4.271, 21.301], [2.068, 3.018, 22.886], [5.568, 1.543, 21.509], [7.517, 6.925, 18.077], [7.897, 4.992, 15.375], [9.065, 1.546, 21.505], [7.316, 0.429, 21.797], [0.118, 2.885, 19.051], [4.343, 9.97, 15.196], [5.377, 4.856, 14.575], [2.064, 8.262, 22.88], [10.06, 10.116, 12.071], [5.588, 9.457, 19.115], [0.314, 5.681, 21.779], [7.319, 4.304, 23.259], [9.059, 9.521, 21.304], [8.97, 9.637, 19.2], [9.025, 4.204, 19.138], [0.315, 7.11, 23.306], [1.584, 7.274, 16.01], [3.249, 6.711, 18.28], [9.618, 4.855, 16.081], [4.81, 9.309, 12.268], [7.012, 3.069, 18.925], [6.407, 2.375, 15.821], [8.831, 3.066, 17.208], [3.66, 1.544, 18.376], [6.952, 5.738, 13.884], [6.06, 8.415, 17.346], [0.095, 2.193, 17.237], [9.361, 7.488, 12.092], [9.002, 8.465, 17.53], [5.059, 1.12, 15.755], [6.087, 5.609, 17.463], [2.247, 5.162, 17.549], [2.45, 7.388, 14.302], [7.558, 0.085, 16.087], [6.117, 4.259, 16.012], [0.187, 6.328, 15.629], [2.607, 10.452, 17.486]]}, "run_times": ["melt and quench of 2 cells with the learned potential PET-MAD, 64 runs (165 atoms): 2,139 to 5,651 s each on 4 vCPUs (AMD EPYC, Intel Xeon).", "r²SCAN relaxation, 128 runs (165 atoms): 107 to 778 s each on 16 vCPUs (AMD EPYC, Intel Xeon).", "HSE06 single point, 4 runs (165 atoms): 545 to 797 s each on 16 vCPUs (AMD EPYC)."]}